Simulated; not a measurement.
{"formula": "Ti2AlC", "space_group": "R3m", "property": "plasma frequency and Fermi velocity", "method": {"name": "r²SCAN", "program": "The DFT code and BoltzTraP2 26.3.1", "known_error": "In our tests on 28 metals, its plasma frequencies missed the measured ones by 13% in the median and were mostly too high, most of all in the magnets Fe and FeSn, at 1.7 and 2.6 times the measured."}, "notes": ["BoltzTraP2 interpolated the bands from 438 irreducible k-points. The sums over the Fermi surface are at 300 K, without spin–orbit coupling. The plasma frequency is Drude's, unscreened. All electrons are taken to have one mean free path λ, which isn't calculated. Correlations that make electrons heavier are left out."], "caution": "The crystal's structure or ground state is in some doubt; see the notes after the results.", "structure": {"cell": {"a": 3.049, "c": 20.66}, "sites": [["Ti", "3a", 0, 0, 0], ["Ti", "3a", 0, 0, 0.2224], ["Al", "3a", 0, 0, 0.4446], ["C", "3a", 0, 0, 0.6119]], "relaxed_in": "r²SCAN", "starting_structure": "a calculated one from the Alexandria database"}, "values": {"plasma_frequency_eV": 3.59, "rms_fermi_velocity_1e5_m_per_s": 4.73, "resistivity_times_mean_free_path_1e-16_ohm_m2": 18.9, "lowest_plasma_frequency_eV": 1.4, "highest_plasma_frequency_eV": 4.28, "resistivity_times_mean_free_path_along_best_axis_1e-16_ohm_m2": 13.4, "resistivity_times_mean_free_path_along_worst_axis_1e-16_ohm_m2": 101}, "ground_state": {"method": "r²SCAN", "program": "dft", "energy_above_hull_meV_per_atom": 27, "magnetic_order": "none"}, "notes_on_the_results": {"notes": ["The plasma frequency is 4.28 eV in the ab plane and 1.40 along c, with a root mean square of 3.59.", "The resistivity times λ is 13.4 × 10⁻¹⁶ Ω m² in the ab plane and 101 along c, with a harmonic mean of 18.9.", "The remaining notes are on the crystal's structure and ground state.", "The crystal lies 27 meV per atom above another structure of this formula, one from the Materials Project in space group P6_3/mmc."]}, "run_times": {"this_property": ["r²SCAN single point with band energies, 3 runs (4 atoms, 1,024 k-points): from 9 s (bands at 144 k-points) to 12 s (bands at 320 k-points) on 4 vCPUs (AMD EPYC), summing to 31 s.", "BoltzTraP2, band interpolation and Boltzmann transport, 2 runs (4 atoms, 3 bands): 5 s (438 irreducible k-points) and 6 s (144 irreducible k-points) on 4 vCPUs (AMD EPYC).", "Together these used 2.8 vCPU-minutes."]}}